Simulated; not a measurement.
{"formula": "RbAg2PSe3S", "space_group": "Cm", "property": "orbital make-up of the electronic states", "method": {"name": "r²SCAN+rVV10, with Löwdin's projections of the states", "program": "our DFT code", "known_error": "In our tests on 61 crystals, our DFT code and VASP agreed within 0.05 eV on a centre and 1 point on a share nine times in ten, but another choice of orbitals often changes a share by 10 to 60% of itself, and typically moves a centre by 0.1 eV, or by 0.3 for an early metal's d and 0.7 for a metal's p."}, "notes": ["Our DFT code projects the states on free atoms' orbitals, made orthogonal by Löwdin's method, and our own script averages over energy, so counts and shares are approximate.", "A shell's centre is the mean energy of the middle 80% of its filled states, over all its element's atoms, and its marks are the means around their 10% and 90% points. Its count includes its share of the bonds, so a formally empty shell has one too.", "Energies are from the valence-band top, and states are counted down to −12 eV, or −17 for Rb 4p, P 3p, Se 4p and S 3p. A shell may have gaps between its marks, so its centre is a mean and needn't be a level. Weight in a distant band can pull a mark far out, and the centre too.", "The shares of the highest filled and the lowest empty state are means over any states that are degenerate with them. Those within 0.3 eV can differ, since a flatter band nearby can outweigh that state.", "These states are calculated without spin–orbit coupling, which would split Rb 4p and Se 4p.", "The remaining notes are on the crystal's structure and ground state.", "r²SCAN+rVV10 puts Cu's and Ag's filled d levels too high, so such a compound's gap is typically 0.6 to 1.1 eV too narrow, and can close."], "caution": "Some of these results are doubtful; see the notes after them.", "structure": {"cell": {"a": 8.505, "b": 9.726, "c": 6.237, "beta": 129.24}, "sites": [["Rb", "2a", 0, 0, 0], ["Ag", "4b", 0.0597, 0.2513, 0.5911], ["P", "2a", 0.5379, 0, 0.0799], ["Se", "2a", 0.2264, 0, 0.6756], ["Se", "4b", 0.1946, 0.3118, 0.1011], ["S", "2a", 0.5324, 0, 0.4035]], "relaxed_in": "r²SCAN+rVV10", "starting_structure": "a calculated one from the Open Quantum Materials Database"}, "values": {"filled_shells": {"Rb 4p": {"electrons_per_atom": 6.0, "centre_eV": -10.94, "lower_mark_eV": -11.0, "upper_mark_eV": -10.7}, "Ag 4d": {"electrons_per_atom": 9.9, "centre_eV": -3.78, "lower_mark_eV": -4.7, "upper_mark_eV": -2.3}, "P 3p": {"electrons_per_atom": 2.9, "centre_eV": null, "lower_mark_eV": null, "upper_mark_eV": -3.9}, "Se 4p": {"electrons_per_atom": 4.7, "centre_eV": -3.05, "lower_mark_eV": -6.4, "upper_mark_eV": -0.9}, "S 3p": {"electrons_per_atom": 4.7, "centre_eV": -3.55, "lower_mark_eV": -6.8, "upper_mark_eV": -1.3}}, "shares_within_0.3_eV_of_the_valence_band_top_percent": {"Se 4p": 59, "Ag 4d": 22, "S 3p": 15, "P 3p": 1, "the rest": 3}, "shares_within_0.3_eV_of_the_conduction_band_bottom_percent": {"Se 4p": 14, "S 3p": 2, "Ag 4d": 1, "the rest": 82}, "shares_of_the_highest_filled_state_percent": {"Se 4p": 64, "Ag 4d": 22, "S 3p": 11, "the rest": 2}, "shares_of_the_lowest_empty_state_percent": {"Se 4p": 9, "S 3p": 1, "the rest": 89}}, "ground_state": {"method": "r²SCAN+rVV10", "program": "our DFT code", "energy_above_hull_meV_per_atom": 13, "magnetic_order": "none"}, "notes_on_the_results": {"notes": ["Part of P 3p lies far down, among the s bands, which pull its lower mark down to −13.7 eV, and can pull its centre too, which comes out at −7.60 eV, so neither is given as a value.", "The highest energy at which Rb 4p holds most of the states is −10.82 eV, and the next band begins 0.95 eV above that.", "The rest of the states lies in shells that aren't named, such as most elements' outer s, or in no orbital, as between the atoms. At the conduction-band bottom it is so large that the named shells are a poor description. Most metals' empty p shells aren't projected on, so their neighbours' counts and shares take in part of that weight.", "The remaining notes are on the crystal's structure and ground state.", "The crystal's relaxation moved far from the starting structure."]}, "run_times": {"this_property": ["Our DFT code, r²SCAN+rVV10 single point with density of states (8 atoms, 5×5×5 k-mesh, 1,200-point k-mesh for the density of states): 70 s on 16 vCPUs (Intel Xeon)."]}}